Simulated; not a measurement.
{"series": "Splitting the dimer of M(NMe2)4, in the gas", "what_changes": "the central atom, M", "about": "These values are gathered from the members' own records, and the series may have further members that aren't given here. A pair of members is compared in the methods that have both. The methods disagree on it if two put it in opposite orders, each by more than any stated margin, and it's otherwise too close to tell if one is within that margin. Signs are counted likewise. A percentage is null where the mean size is within the margin. Agreement between methods doesn't show that they're right.", "quantities": [{"quantity": "the reaction's enthalpy at 298 K, in kJ/mol", "methods_and_checks": ["Single points, in Gaussian bases, on PBE0-D3(BJ) structures, with shared vibrational and spin–orbit terms. CCSD(T) is in a triple-zeta basis, with MP2's correction to quadruple zeta. A member may never have been made. The check that follows covers only the members that are marked as within it. On 20 measured enthalpies of splitting dimers (halides of Li, Na, K, Al, Ga, In, Sn and Fe, and Al2Me6), ωB97M-V is off by a mean of 5 kJ/mol (3.1%), and passes the marks that were set beforehand."], "members": [{"member": "Ti(NMe2)4", "note": "The lowest dimer found is a loose pair, with no bonded bridge.", "ωB97M-V": 27.1, "PBE0-D3(BJ)": 26.8, "r²SCAN-D4": 23.5, "ωB97M(2)": 24.2}, {"member": "Zr(NMe2)4", "note": "The dimer is bridged by 2 NMe2.", "ωB97M-V": 88.9, "PBE0-D3(BJ)": 73.4, "r²SCAN-D4": 66.3, "ωB97M(2)": 86.8}, {"member": "Hf(NMe2)4", "note": "The dimer is bridged by 2 NMe2.", "ωB97M-V": 76.5, "PBE0-D3(BJ)": 53.2, "r²SCAN-D4": 50.0, "ωB97M(2)": 80.8}, {"member": "V(NMe2)4", "note": "The lowest dimer found is a loose pair, with no bonded bridge. In ωB97M-V the broken-symmetry singlet (a mixture of spins, with ⟨S²⟩ = 1.03 in ωB97M-V) of [V(NMe2)4]2 is only 0 kJ/mol higher, which is too little to be sure of its spin.", "ωB97M-V": 20.2, "PBE0-D3(BJ)": 19.5, "r²SCAN-D4": 16.1, "ωB97M(2)": 19.1}, {"member": "Mo(NMe2)4", "note": "The lowest dimer found is a loose pair, with no bonded bridge.", "ωB97M-V": 21.9, "PBE0-D3(BJ)": 22.8, "r²SCAN-D4": 19.2, "ωB97M(2)": 19.9}], "agreement": {"margin": 4.0, "all methods": {"on_each_member's_sign": {"agree": 5, "disagree": 0}, "on_each_pair's_order": {"agree": 8, "disagree": 0, "too_close_to_tell": 2}}, "PBE0-D3(BJ) against ωB97M-V": {"on_each_member's_sign": {"agree": 5, "disagree": 0}, "on_each_pair's_order": {"agree": 8, "disagree": 0, "too_close_to_tell": 2}, "mean_difference": -7.78, "mean_absolute_difference_as_percent_of_the_mean_size": 17.3, "mean_absolute_difference_in_changes_between_members_as_percent_of_their_mean_size": 33.1}, "r²SCAN-D4 against ωB97M-V": {"on_each_member's_sign": {"agree": 5, "disagree": 0}, "on_each_pair's_order": {"agree": 9, "disagree": 0, "too_close_to_tell": 1}, "mean_difference": -11.9, "mean_absolute_difference_as_percent_of_the_mean_size": 25.4, "mean_absolute_difference_in_changes_between_members_as_percent_of_their_mean_size": 34.7}, "ωB97M(2) against ωB97M-V": {"on_each_member's_sign": {"agree": 5, "disagree": 0}, "on_each_pair's_order": {"agree": 9, "disagree": 0, "too_close_to_tell": 1}, "mean_difference": -0.76, "mean_absolute_difference_as_percent_of_the_mean_size": 5.3, "mean_absolute_difference_in_changes_between_members_as_percent_of_their_mean_size": 8.0}}}]}